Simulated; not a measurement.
{"formula": "Li3Pu2Cl8", "space_group": "P-1", "property": "effective masses", "method": {"name": "r²SCAN without spin–orbit coupling or phonons, as the bare bands' conductivity masses, averaged over each edge's carriers at 300 K", "program": "The DFT code and BoltzTraP2 26.3.1"}, "notes": ["A carrier's mass is the harmonic mean over directions.", "The distance to the next band is the least at one k-point, among the states within 0.1 eV of the edge.", "A density-of-states mass is that of one band with both spins which would hold as many carriers.", "The moments are held in their order, which a real crystal may have lost at 300 K. Another order, even of nearly the same energy, can halve or double a heavy mass.", "Values are capped at 50 mₑ. A heavier mass is only rough, and the interpolation's noise can make it far too light.", "In reality an actinide's 5f bands are much changed by spin–orbit coupling and by correlation, which are left out, so the figures for any edge that is made of them are only a rough guide.", "Coordinates of k are in the reciprocal axes of the conventional cell.", "The remaining notes are on the crystal's structure and ground state.", "A partly filled 5f shell has several states in r²SCAN, and a calculation can end in one that is up to 0.1 eV per atom above the lowest, with another gap and another ranking of the magnetic orders. An order of the 5f electrons can distort a crystal far more here than it really does: in our tests it strained a cubic one by 3.5%. In our tests, r²SCAN put plutonium's dihalides, Pu₂Cl₅ and Pu₂Br₅ 50 to 150 meV per atom below mixtures of the metal and the trihalide. That is doubtful, since a study of the phase diagram of Pu and PuCl₃ found no lower chloride (Los Alamos report LADC-5728).", "r²SCAN puts the filled 5f levels of plutonium too high and the empty ones too low, so the real gap may be much wider than r²SCAN's, as it was by 1.5 to 2 eV in our tests of three dioxides.", "With spin–orbit coupling a gap in r²SCAN is usually too narrow, so it needn't be nearer the real one than the gap without.", "r²SCAN can choose the wrong magnetic order, or give one to a crystal that really has none."], "caution": "Some of these results are doubtful; see the notes after them.", "values": {"electron_mass_mₑ": "over 50", "electron_masses_by_direction_mₑ": {"at 3° from b": "over 50", "at 9° from the normal to the bc plane": "over 50", "at 27° from c": "over 50"}, "electron_density_of_states_mass_mₑ": 17, "effective_density_of_conduction_states_at_300_K_per_cm3": 1.8e+21, "conduction_bottom_at": "zone-boundary point k = (0.5, 0.5, −0.5)", "distance_to_the_next_conduction_band_of_its_spin_eV": 0.29, "distance_to_the_conduction_bottom_of_the_other_spin_eV": 1.91, "hole_mass_mₑ": "over 50", "hole_masses_by_direction_mₑ": {"along a": "over 50", "at 8° from the normal to the ac plane": "over 50", "at 18° from c": "over 50"}, "hole_density_of_states_mass_mₑ": 17, "effective_density_of_valence_states_at_300_K_per_cm3": 1.8e+21, "valence_top_at": "zone-boundary point k = (0.5, 0, 0)", "distance_to_the_next_valence_band_of_its_spin_eV": 0.26, "distance_to_the_valence_top_of_the_other_spin_eV": "over 3"}, "structure": {"cell": {"a": 6.458, "b": 7.412, "c": 7.724, "alpha": 116.24, "beta": 106.65, "gamma": 90.8}, "sites": [["Li", "1a", 0, 0, 0], ["Li", "2i", 0.4968, 0.2564, 0.9911], ["Pu", "2i", 0.1866, 0.7361, 0.4806], ["Cl", "2i", 0.0859, 0.6462, 0.7718], ["Cl", "2i", 0.0913, 0.1142, 0.7625], ["Cl", "2i", 0.4098, 0.0912, 0.211], ["Cl", "2i", 0.4364, 0.5962, 0.229]], "relaxed_in": "r²SCAN", "starting_structure": "a calculated one from the Alexandria database"}, "ground_state": {"method": "r²SCAN", "program": "dft", "energy_above_hull_meV_per_atom": 58, "magnetic_order": "ferromagnetic", "kind_of_order_is_decided_in_this_method": false}, "notes_on_the_results": {"notes": ["Spin–orbit coupling, which is left out, takes much of r²SCAN's gap, so the real masses may be far from these, and even several times lighter.", "Electrons, whose edge lies at the zone-boundary point k = (0.5, 0.5, −0.5): 66 mₑ at 3° from b, 320 at 9° from the normal to the bc plane and 780 at 27° from c, with a harmonic mean of 150. Their density-of-states mass, that of one band with both spins which would hold as many carriers as all their valleys do, is 17.4 mₑ. At the edge's own wavevector, the next band of its spin lies 0.30 eV higher. Among the states within 0.1 eV of the edge, that vertical distance falls to about 0.29 eV. The other spin's edge lies about 1.91 eV higher.", "The valence band comes within 0.02 eV of its top at the zone-boundary point k = (0.5, 0.5, −0.5) too.", "Holes, whose edge lies at the zone-boundary point k = (0.5, 0, 0): 70 mₑ along a, 860 at 8° from the normal to the ac plane and 1400 at 18° from c, with a harmonic mean of 180. Their band comes within 0.02 eV of that edge at the zone-boundary point k = (0.5, 0.5, −0.5), where the gap counts as direct. Their density-of-states mass, that of one band with both spins which would hold as many carriers as all their valleys do, is 17.2 mₑ. At the edge's own wavevector, the next band of its spin lies 0.30 eV lower. Among the states within 0.1 eV of the edge, that vertical distance falls to about 0.26 eV. The other spin's edge lies about 3.61 eV lower.", "The gap of these bands, 0.16 eV, is well under HSE06's, 0.42, so their edges may be other states than the real ones, or have other shapes.", "The remaining notes are on the crystal's structure and ground state.", "The crystal's relaxation began in space group C2/m with 13 atoms in the primitive cell, and didn't keep that symmetry.", "The ground state's moments on plutonium are the spins alone, without the orbital moments that spin–orbit coupling brings. The real moments on plutonium, and their order, may be quite different, or they may vanish.", "The magnetic order is undecided, since the lowest states are too close to rank with confidence."], "on_the_method": {"known_error": "We have no test on magnets or on bands as narrow as its electrons' and holes', whose masses depend strongly on the functional, and whose real carriers often hop as small polarons."}}, "run_times": {"this_property": ["r²SCAN single point with band energies, 5 runs (13 atoms, 150 k-points, spin-polarised): from 4.2 min (bands at 106 k-points) to 6.8 min (bands at 1 k-point) on 16 vCPUs (Intel Xeon), summing to 27 min.", "BoltzTraP2, band interpolation and Boltzmann transport (13 atoms, 7 bands, 106 irreducible k-points): 6 s on 4 vCPUs (AMD EPYC).", "Together these used 7.3 vCPU-hours."]}}